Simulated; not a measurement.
{"formula": "PaON", "space_group": "Pnma", "property": "band gap", "method": {"name": "HSE06, without phonons or spin–orbit coupling, but for the values that name the coupling", "program": "dft", "known_error": "In our three tests on gaps that end in an empty f level, HSE06 without spin–orbit coupling lay 0 to 1.1 eV above the measured optical gap."}, "notes": ["HSE06's band edges were sought on its k-mesh, at points where the ground state's bands lie at or near their edges, and where its own levels pointed to a narrower gap. So a place that symmetry doesn't fix is usually taken from those bands, and is only rough.", "The change that spin–orbit coupling makes to the gap is from HSE06 made self-consistent with it.", "Coordinates of k are in the reciprocal axes of the conventional cell.", "The remaining notes are on the crystal's structure and ground state.", "Few compounds of Pa have been made, so a missing competing phase is likelier than usual."], "values": {"band_gap_eV": 3.18, "gap_type": "indirect", "valence_top_at": "near k = (0, 0.43, 0)", "conduction_bottom_at": "zone-boundary point k = (0, 0, 0.5)", "least_direct_gap_eV": 3.39, "least_direct_gap_at": "near k = (0, 0.4, 0)", "band_gap_with_spin_orbit_eV": 3.13, "least_direct_gap_with_spin_orbit_eV": 3.34}, "structure": {"cell": {"a": 7.622, "b": 3.822, "c": 5.416}, "sites": [["Pa", "4c", 0.1259, 0.25, 0.2366], ["O", "4c", 0.3818, 0.25, 0.9865], ["N", "4c", 0.3702, 0.25, 0.4864]], "relaxed_in": "r²SCAN", "starting_structure": "a calculated one from the Alexandria database"}, "ground_state": {"method": "r²SCAN", "program": "dft", "energy_above_hull_meV_per_atom": 0, "band_gap_eV": 2.19, "band_gap_with_spin_orbit_eV": 2.12, "magnetic_order": "none"}, "run_times": {"this_property": ["HSE06 single point with band energies, 2 runs (12 atoms): 31 s (45 k-points, bands at 2 k-points) and 2.1 min (72 k-points, bands at 9 k-points) on 16 vCPUs (AMD EPYC).", "HSE06+SOC single point with band energies (12 atoms, 45 k-points, bands at 2 k-points): 3.2 min on 16 vCPUs (AMD EPYC).", "Together these used 93 vCPU-minutes."]}}